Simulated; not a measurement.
{"formula": "K3BAs2", "space_group": "C2/c", "property": "surface energy and band edges", "of": {"face": "(0 0 1)", "termination": "K, with As at 1.06 Å beneath it as cut"}, "method": {"name": "r²SCAN+rVV10 on a slab, with HSE06 for the band edges that are marked so", "program": "dft", "known_error": "In our tests on ten faces, ionisation energies were on average 0.4 eV off in HSE06 and 0.8 in r²SCAN, and up to 1.1 and 1.7 too low (MgO), and seven faces' affinities 0.3 and 0.4 eV off on average, and up to 0.9 and 1.2; the surface energy is untested."}, "notes": ["The band edges are the crystal's own, and leave out the face's states in the gap.", "The slab is bare and stoichiometric. A learned potential (PET-OMat) chose its cut and starting positions, from which r²SCAN+rVV10 relaxed it, with its middle held. A reconstruction may have been missed.", "The remaining notes are on the crystal's structure and ground state.", "The gap in r²SCAN+rVV10 is typically 20 to 30% too narrow, by our tests."], "caution": "Some of these results are doubtful; see the notes after them.", "values": {"surface_energy_J_per_m2": 0.34, "ionisation_energy_eV": 2.46, "electron_affinity_eV": 0.64, "ionisation_energy_hse06_eV": 2.62, "electron_affinity_hse06_eV": 0.51, "gap_at_face_eV": 1.49, "empty_surface_states_below_conduction_bottom_eV": 0.33, "tensile_surface_stress_averaged_over_directions_N_per_m": 0.2, "outer_atoms_move_out_from_slab_middle_A": {"K": -0.16}}, "structure": {"cell": {"a": 9.483, "b": 8.987, "c": 9.194, "beta": 111.88}, "sites": [["K", "4e", 0, 0.1475, 0.25], ["K", "8f", 0.2025, 0.4467, 0.982], ["B", "4e", 0, 0.7838, 0.25], ["As", "8f", 0.1324, 0.2214, 0.6424]], "relaxed_in": "r²SCAN+rVV10", "starting_structure": "a calculated one from the Materials Project", "slab": {"atoms": 36, "thickness_A": 25.6, "surface_cell": {"a": 6.53, "b": 6.53, "gamma": 93.1}}}, "ground_state": {"method": "r²SCAN+rVV10", "program": "dft", "energy_above_hull_meV_per_atom": 0, "magnetic_order": "none"}, "notes_on_the_results": {"notes": ["The lowest of the face's empty states lies only 0.97 eV under the vacuum level, and so may reach well outside the face.", "The cut breaks 14.1 K–As (3.41 to 3.55 Å) and 4.7 K–B (3.32 Å) bonds per nm², besides 9.4 K–K (3.48 to 4.09 Å) contacts, for the two new faces together."]}, "run_times": {"this_property": ["The learned potential PET-OMat, first guess at the structure, which DFT may not use (12 atoms): 8 s on 4 vCPUs (AMD EPYC).", "The learned potential PET-OMat, screening and relaxations of candidate slabs, 3 runs (at most 128 atoms): from 38 s (1 face) to 7.4 min (16 faces) on 16 vCPUs (AMD EPYC), summing to 8.9 min.", "r²SCAN+rVV10 relaxation in a fixed cell, 8 runs (cell with vacuum): from 13 s (24 atoms, 6 k-points, 4 steps) to 29 s (36 atoms, 6 k-points, 5 steps) on 16 vCPUs (AMD EPYC), summing to 2.9 min.", "r²SCAN+rVV10 single point, 8 runs (cell with vacuum): from 9 s (24 atoms, 16 k-points) to 31 s (36 atoms, 16 k-points) on 16 vCPUs (AMD EPYC), summing to 2.4 min.", "r²SCAN+rVV10 single point, 7 runs: from 12 s (12 atoms, 48 k-points) to 56 s (24 atoms, 4 k-points, cell with vacuum) on 4 vCPUs, summing to 4.1 min.", "r²SCAN+rVV10 single point with band energies, 4 runs (36 atoms, cell with vacuum): from 44 s (16 k-points, bands at 20 k-points) to 55 s (12 k-points, bands at 17 k-points) on 16 vCPUs (AMD EPYC), summing to 3.2 min.", "r²SCAN+rVV10 single point with band energies, 2 runs (12 atoms, bands at 1 k-point): 28 s (30 k-points) and 30 s (45 k-points) on 4 vCPUs (Intel Xeon).", "HSE06 single point with band energies (12 atoms, 45 k-points, bands at 3 k-points): 23 s on 16 vCPUs (AMD EPYC).", "HSE06 single point, 4 runs (24 atoms, 4 k-points, cell with vacuum): 25 to 33 s each on 16 vCPUs (AMD EPYC), summing to 2.0 min.", "Together these used 5.6 vCPU-hours.", "These runs were for 4 cuts of its faces together."]}}